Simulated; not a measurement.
{"formula": "Ni3Sn2V(PO4)6", "space_group": "R3", "property": "electric field gradients and quadrupole couplings", "method": {"name": "r²SCAN+U (U = 2.4 eV on Ni and 1 eV on V)", "program": "our DFT code", "known_error": "In our tests on 74 crystals, none a known magnet or with a U, 83 quadrupole couplings lay typically 10% from the measured ones, but small ones can be far off, and in four salts with nearly degenerate d orbitals Fe's Mössbauer splittings were mostly 1.6 to 3 times too large."}, "notes": ["The gradients are for atoms at rest. Vzz is the tensor's principal value of largest size. A coupling is the size of eQVzz/h, for the isotope's tabulated quadrupole moment Q (Stone, IAEA, INDC(NDS)-0833, 2021). A site's number counts its element's sites in the structure's order.", "Spin–orbit coupling is left out, which can move the gradients at and beside Sn. In our tests it moved some heavy elements' by next to nothing, and Bi's in Bi₂Se₃ by over half.", "The gradients are those of the magnetic state, whose order, uneven filling of the orbitals or slight distortion can give a site a gradient or an asymmetry that the structure's symmetry forbids. Where it makes a site's atoms differ, the largest is given. An NQR line leaves out the hyperfine field of that order, which would split it.", "The remaining notes are on the crystal's structure and ground state.", "In our tests on oxides, the gap in r²SCAN with a U missed measured ones by 0.5 eV on average, and was about as often too wide as too narrow.", "r²SCAN+U can choose the wrong magnetic order, or give one to a crystal that really has none."], "caution": "Some of these results are doubtful; see the notes after them.", "structure": {"cell": {"a": 8.607, "c": 20.21}, "sites": [["Ni", "3a", 0, 0, 0], ["Ni", "3a", 0, 0, 0.2052], ["Ni", "3a", 0, 0, 0.4983], ["Sn", "3a", 0, 0, 0.3544], ["Sn", "3a", 0, 0, 0.8533], ["V", "3a", 0, 0, 0.7033], ["P", "9b", -0.0011, 0.7035, 0.1017], ["P", "9b", 0.0378, 0.3696, 0.2672], ["O", "9b", -0.0042, 0.7891, 0.1654], ["O", "9b", 0.0043, 0.8357, 0.7756], ["O", "9b", 0.0144, 0.1977, 0.6626], ["O", "9b", 0.0136, 0.1817, 0.2835], ["O", "9b", 0.1339, 0.6793, 0.7058], ["O", "9b", 0.1374, 0.4539, 0.2058], ["O", "9b", 0.1606, 0.6687, 0.092], ["O", "9b", 0.1636, 0.4888, 0.5918]], "relaxed_in": "r²SCAN+U (U = 2.4 eV on Ni and 1 eV on V)", "starting_structure": "a calculated one from the Materials Project"}, "values": {"sites": {"Ni1": {"Vzz_1e21_V_per_m2": 0.88, "asymmetry": 0.0, "isotope": "61Ni", "quadrupole_coupling_size_MHz": 3.47, "highest_NQR_line_MHz": 1.73}, "Ni2": {"Vzz_1e21_V_per_m2": 0.72, "asymmetry": 0.0, "isotope": "61Ni", "quadrupole_coupling_size_MHz": 2.81, "highest_NQR_line_MHz": 1.4}, "Ni3": {"Vzz_1e21_V_per_m2": 0.73, "asymmetry": 0.0, "isotope": "61Ni", "quadrupole_coupling_size_MHz": 2.85, "highest_NQR_line_MHz": 1.43}, "Sn1": {"Vzz_1e21_V_per_m2": -4.83, "asymmetry": 0.0}, "Sn2": {"Vzz_1e21_V_per_m2": -8.05, "asymmetry": 0.0}, "V": {"Vzz_1e21_V_per_m2": -9.33, "asymmetry": 0.0, "Vzz_axis": "along c", "isotope": "51V", "quadrupole_coupling_size_MHz": 11.7, "highest_NQR_line_MHz": 2.51}, "P1": {"Vzz_1e21_V_per_m2": -5.04, "asymmetry": 0.94}, "P2": {"Vzz_1e21_V_per_m2": -4.06, "asymmetry": 0.4}, "O1": {"Vzz_1e21_V_per_m2": 10.0, "asymmetry": 0.22, "isotope": "17O", "quadrupole_coupling_size_MHz": 6.19, "highest_NQR_line_MHz": 1.84}, "O2": {"Vzz_1e21_V_per_m2": -10.9, "asymmetry": 0.8, "isotope": "17O", "quadrupole_coupling_size_MHz": 6.76, "highest_NQR_line_MHz": 1.85}, "O3": {"Vzz_1e21_V_per_m2": 10.3, "asymmetry": 0.29, "isotope": "17O", "quadrupole_coupling_size_MHz": 6.36, "highest_NQR_line_MHz": 1.88}, "O4": {"Vzz_1e21_V_per_m2": 12.0, "asymmetry": 0.63, "isotope": "17O", "quadrupole_coupling_size_MHz": 7.42, "highest_NQR_line_MHz": 2.09}, "O5": {"Vzz_1e21_V_per_m2": 9.52, "asymmetry": 0.25, "isotope": "17O", "quadrupole_coupling_size_MHz": 5.89, "highest_NQR_line_MHz": 1.75}, "O6": {"Vzz_1e21_V_per_m2": 9.6, "asymmetry": 0.24, "isotope": "17O", "quadrupole_coupling_size_MHz": 5.94, "highest_NQR_line_MHz": 1.76}, "O7": {"Vzz_1e21_V_per_m2": 11.9, "asymmetry": 0.61, "isotope": "17O", "quadrupole_coupling_size_MHz": 7.37, "highest_NQR_line_MHz": 2.08}, "O8": {"Vzz_1e21_V_per_m2": 12.3, "asymmetry": 0.64, "isotope": "17O", "quadrupole_coupling_size_MHz": 7.64, "highest_NQR_line_MHz": 2.15}}}, "ground_state": {"method": "r²SCAN+U", "program": "our DFT code", "energy_above_hull_meV_per_atom": 107, "magnetic_order": "ferrimagnetic"}, "notes_on_the_results": {"notes": ["By Löwdin's projections, V's d orbitals hold 3.09 electrons, and dxy + dx²−y² − (dxz + dyz)/2 − dz² is −0.61, with z along the axis of Vzz. These counts move charge from anions to cations, so they compare only between sites with like neighbours, and to about 0.03 electron. A positive imbalance makes Vzz more positive, but uneven p orbitals, which aren't counted, often outweigh it.", "The gradient at Ni1, Ni2 and Ni3 is less sure than the known error says. In our repeats of gradients over 0.3 × 10²¹ V/m² that passed our other checks, our DFT code's and VASP's sizes differed by over a quarter at 17 of 48 sites of Ni and 12 of 44 of Ir, against 4% of all others.", "Where the asymmetry is near 1, Vzz's sign and axis say little.", "The remaining notes are on the crystal's structure and ground state.", "The electrons with a U may settle in several states, and this is the lowest that a search found in this cell."]}, "run_times": {"this_property": ["Our DFT code, r²SCAN+U single point with electric field gradients (36 atoms, 98 k-points, spin-polarised): 72 s on 16 vCPUs (AMD EPYC).", "Our DFT code, r²SCAN+U single point (36 atoms, 98 k-points, spin-polarised): 83 s on 16 vCPUs (AMD EPYC).", "Together these used 41 vCPU-minutes."]}}